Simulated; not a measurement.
{"fragment": "ZrCl4", "formula": "ZrCl4", "face": "D0₂₃-ZrAl₃(110)", "about": "Part of a network of reactions for the thermal atomic layer deposition of ZrAl3 on itself. The slab was cut from the crystal at rev-vdW-DF2's lattice (a = 4.007, c = 17.296 Å), and is 8.6 Å thick, with its lowest 57% of atoms held and Al outermost. In rev-vdW-DF2 it had the lowest surface energy of 26 endings of 5 low-index faces that aren't polar, each in its smallest cell, at chemical potentials midway between those of the film's equilibria with its two neighbouring solids. In rev-vdW-DF2's tests of this slab with Cl, CO and an adatom, a finer k-mesh than the energies' moved an energy of adsorption by up to 0.03 eV (1.9%), a wider cell (where the site was the same) by 0.01 eV (0.7%), and more held layers by 0.05 eV (3.6%), where the percentages are of those energies' mean size. The film is taken to be this form of the crystal, though it may grow in another, or be amorphous.", "method": "Plane-wave PAW DFT. rev-vdW-DF2 made the structures and vibrations, from starts that learned potentials proposed, and r²SCAN+rVV10, optB88-vdW and RPBE are single points on those structures. optB88-vdW is close kin to rev-vdW-DF2, so their agreement shows little, and RPBE has no dispersion, so it binds large fragments too weakly. A star marks what is adsorbed. Each fragment is alone in its cell on a clean face, where a film that grows is crowded and rough. Energies are electronic, with no zero-point energy unless they say so. The slab is Al66Zr18, with its lowest 48 atoms held, in a cell of 1.47 nm² by 25 Å, with a dipole correction. Its k-mesh is 2×2 shifted for structures and 3×3 shifted for energies, which are extrapolated from a Gaussian smearing of 0.2 eV. Each energy had a search for lower electronic states. rev-vdW-DF2's also tested for a magnet, and the other methods have spin only where it found one. Free molecules and solids were relaxed in rev-vdW-DF2 too, in cells and meshes of their own, and each method has one cutoff for them and the slab. Atoms count as bonded within 1.22 times the sum of their covalent radii plus 0.1 Å, and hollows of different stacking aren't told apart. Wavenumbers are with the slab held still, so by the reduced mass the stretch of a bond to one of its atoms is too low, by up to about half where that atom is much the lighter.", "search": "The learned potential PET-MAD relaxed 112 starts, which were made by bringing the free molecule down onto the face, and as that could put its centre on the slab, 72 more that were docked. It then tried 96 changes to the lowest. Another learned potential relaxed 144 more starts. DFT relaxed 2 of the proposed structures.", "known_errors": ["Against 9 binding energies of H, O and small molecules on Ru, Rh and Ir, derived from measurements, the mean absolute error was 0.33 eV (29% of the mean size) in rev-vdW-DF2, 0.49 (43%) in r²SCAN+rVV10, 0.33 (29%) in optB88-vdW and 0.29 (25%) in RPBE. In rev-vdW-DF2, all of them were too strong. RPBE's error is mostly that of NH₃ and two alkanes, which it binds too weakly or not at all. In rev-vdW-DF2, 7 differences between them of over 0.2 eV (0.61 on average) were 25% off, and 100% had the right sign. So rev-vdW-DF2 missed our pass mark (0.2 eV and 25%, with differences under 50% off and 85% right in sign). Trends between faces are barely tested. No measured case had a halogen, a precursor or a large ligand, or was on Mo or a compound.", "In all 26 whole reactions that were checked against tabulated enthalpies (of metal halides, carbonyls and RuO₄), all four methods put the way from the gaseous precursor to the film too far uphill, by a mean 1.6 to 1.9 eV a molecule (47% to 57% of the mean size). Their spread doesn't show this error, and how it's shared among the steps is unknown.", "A random 75 early fragments were searched again, about three times as hard and from another seed. In rev-vdW-DF2 that found a state over 0.1 eV lower (3% of a mean formation energy) in 6 of them, by at most 0.8 eV. The larger ones among them had had about 50 to 65 starts on PET-MAD, where later ones have 112."], "adsorption_energy_eV": {"reaction": "ZrCl4(g) → ZrCl4*", "rev-vdW-DF2": -2.44, "r²SCAN+rVV10": -2.6, "optB88-vdW": -2.44, "RPBE": -1.11, "range": "1.49 eV, 69% of their mean size (0.16 eV without RPBE)", "signs": "agree"}, "formation_energy_eV": {"reaction": "Zr(solid) + 4 HCl(g) → ZrCl4* + 2 H2(g)", "rev-vdW-DF2": -7.95, "r²SCAN+rVV10": -8.43, "optB88-vdW": -8.23, "RPBE": -6.61, "range": "1.82 eV, 23% of their mean size (0.48 eV without RPBE)", "signs": "agree"}, "desorption": {"about": "Whole, by detailed balance with an ideal gas, assuming that every collision sticks with no barrier, on 15 sites a nm². It may react sooner. The adsorbate's atoms vibrate harmonically on a rigid slab, with imaginary modes and those under 50 cm⁻¹ raised to that, which understates the entropy of what is loosely bound.", "°C": [200, 300, 400], "rev-vdW-DF2_zero_point_change_on_adsorbing_eV": 0.02, "free_energy_of_adsorption_at_10_Pa_eV": {"rev-vdW-DF2": [-1.07, -0.8, -0.53], "r²SCAN+rVV10": [-1.23, -0.96, -0.7], "optB88-vdW": [-1.07, -0.8, -0.53], "RPBE": [0.26, 0.53, 0.8]}, "log10_rate_constant_per_s": {"rev-vdW-DF2": [-7.7, -3.3, -0.3], "r²SCAN+rVV10": [-9.4, -4.8, -1.6], "optB88-vdW": [-7.7, -3.3, -0.3], "RPBE": [6.5, 8.4, 9.6], "range": [15.9, 13.2, 11.2], "range_without_RPBE": [1.7, 1.5, 1.3]}}, "in_rev-vdW-DF2": {"bonded": "Zr to 4 Al and 1 Zr; Cl to 1 Al (×4)", "bonds_to_the_slab_Å": {"Zr1–Zr(s)": [3.03], "Zr1–Al(s)": [3.13, 3.13, 3.13, 3.13], "Cl2–Al(s)": [2.4], "Cl3–Al(s)": [2.4], "Cl4–Al(s)": [2.43], "Cl5–Al(s)": [2.43]}, "own_bonds_Å": {"Zr1–Cl2": 2.54, "Zr1–Cl3": 2.54, "Zr1–Cl4": 2.51, "Zr1–Cl5": 2.51}, "bader_charge_e": -1.52, "bader_charges_e": {"Zr1": 1.5, "Cl2": -0.76, "Cl3": -0.76, "Cl4": -0.75, "Cl5": -0.75}, "work_function_eV": {"clean": 4.21, "with_it": 4.39}, "d_band_centre_of_the_bonded_atoms_when_clean_eV": 1.24, "largest_move_of_a_slab_atom_Å": 0.14, "wavenumbers_cm-1": "53 61 70 107 127 130 132 139 157 158 183 242 276 287 292", "poses_and_their_eV_above_it_on_the_structures_mesh": [["Zr to 4 Al and 1 Zr; Cl to 1 Al (×4)", 0.0], ["Zr to 5 Al; Cl to 1 Al (×4)", 0.39]], "structure_Å": "Zr1 0.00 0.00 1.61; Cl2 -0.06 2.42 2.35; Cl3 -2.43 0.02 2.35; Cl4 0.07 -2.44 2.20; Cl5 2.44 -0.03 2.20; Zr(s) -0.14 0.13 -1.41; Al(s) -0.66 2.63 0.03; Al(s) -2.64 0.61 0.03; Al(s) 2.53 -0.38 -0.20; Al(s) 0.42 -2.52 -0.20"}, "run_times": ["a search for a fragment's poses with the learned potential PET-MAD (89 atoms): 1,298 s on 16 vCPUs (Intel Xeon).", "relaxations with a learned potential, and not DFT (89 atoms): 20 s on one shared H100.", "rev-vdW-DF2 relaxation of a slab, 3 runs (84 to 89 atoms): 34 to 131 s each on 16 vCPUs (AMD EPYC, Intel Xeon).", "rev-vdW-DF2 single point on a slab, with a search for lower electronic states, 3 runs (84 to 89 atoms): 63 to 272 s each on 16 vCPUs (AMD EPYC, Intel Xeon).", "r²SCAN+rVV10 single point on a slab, with a search for lower electronic states, 2 runs (84 to 89 atoms): 93 to 99 s each on 16 vCPUs (AMD EPYC).", "optB88-vdW single point on a slab, with a search for lower electronic states, 2 runs (84 to 89 atoms): 48 to 56 s each on 16 vCPUs (AMD EPYC).", "RPBE single point on a slab, with a search for lower electronic states, 2 runs (84 to 89 atoms): 31 to 45 s each on 16 vCPUs (AMD EPYC).", "rev-vdW-DF2 force constants of an adsorbate by finite differences in the DFT code (89 atoms): 720 s on 16 vCPUs (Intel Xeon)."]}